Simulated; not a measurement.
{"formula": "Y2Ir4CuSi3", "space_group": "P-4m2", "property": "electric field gradients and quadrupole couplings", "method": {"name": "r²SCAN", "program": "dft", "known_error": "These runs use's own PAW data, which differ from the ground state's."}, "notes": ["The gradients are for atoms at rest. Vzz is the tensor's principal value of largest size. A coupling is the size of eQVzz/h, for the isotope's tabulated quadrupole moment Q (Stone, IAEA, INDC(NDS)-0833, 2021). A site's number counts its element's sites in the structure's order.", "Spin–orbit coupling is left out, which can move the gradients at and beside Ir. In our tests it moved some heavy elements' by next to nothing, and Bi's in Bi₂Se₃ by over half."], "caution": "Some of these results are doubtful; see the notes after them.", "structure": {"cell": {"a": 4.089, "c": 9.907}, "sites": [["Y", "2g", 0, 0.5, 0.2548], ["Ir", "1a", 0, 0, 0], ["Ir", "1b", 0.5, 0.5, 0], ["Ir", "2g", 0, 0.5, 0.6352], ["Cu", "1c", 0.5, 0.5, 0.5], ["Si", "1d", 0, 0, 0.5], ["Si", "2g", 0, 0.5, 0.8712]], "relaxed_in": "r²SCAN", "starting_structure": "a calculated one from the Alexandria database"}, "values": {"sites": {"Y": {"Vzz_1e21_V_per_m2": 3.05, "asymmetry": 0.22}, "Ir1": {"Vzz_1e21_V_per_m2": 12.9, "asymmetry": 0.0, "Vzz_axis": "along c", "isotope": "191Ir", "quadrupole_coupling_size_MHz": 254, "highest_NQR_line_MHz": 127}, "Ir2": {"Vzz_1e21_V_per_m2": 15.5, "asymmetry": 0.0, "Vzz_axis": "along c", "isotope": "191Ir", "quadrupole_coupling_size_MHz": 306, "highest_NQR_line_MHz": 153}, "Ir3": {"Vzz_1e21_V_per_m2": 14.3, "asymmetry": 0.47, "Vzz_axis": "at right angles to c", "isotope": "191Ir", "quadrupole_coupling_size_MHz": 282, "highest_NQR_line_MHz": 146}, "Cu": {"Vzz_1e21_V_per_m2": -1.19, "asymmetry": 0.0, "isotope": "63Cu", "quadrupole_coupling_size_MHz": 6.31, "highest_NQR_line_MHz": 3.15}, "Si1": {"Vzz_1e21_V_per_m2": -0.92, "asymmetry": 0.0}, "Si2": {"Vzz_1e21_V_per_m2": -2.52, "asymmetry": 0.09}}}, "ground_state": {"method": "r²SCAN", "program": "dft", "energy_above_hull_meV_per_atom": 38, "magnetic_order": "none"}, "notes_on_the_results": {"notes": ["By Löwdin's projections in the DFT code, Ir1's d orbitals hold 8.11 electrons, and dxy + dx²−y² − (dxz + dyz)/2 − dz² is −0.19, with z along the axis of Vzz; Ir2's d orbitals hold 8.12 electrons, and dxy + dx²−y² − (dxz + dyz)/2 − dz² is −0.21, with z along the axis of Vzz; Ir3's d orbitals hold 8.24 electrons, and dxy + dx²−y² − (dxz + dyz)/2 − dz² is −0.14, with z along the axis of Vzz. These counts move charge from anions to cations, so they compare only between sites with like neighbours, and to about 0.03 electron. A positive imbalance makes Vzz more positive, but uneven p orbitals, which aren't counted, often outweigh it.", "The gradient at Ir1, Ir2 and Ir3 is less sure than the known error says.", "At Y, Cu, Si1 and Si2, a coarser mesh of k-points may change the gradient by up to a quarter, or by 0.04 × 10²¹ V/m² where it is small."]}, "run_times": {"this_property": ["r²SCAN single point with electric field gradients (10 atoms, 2,352 k-points): 2.2 min on 4 vCPUs (Intel Xeon).", "r²SCAN single point with electric field gradients on a coarser k-mesh as a check (10 atoms, 1,152 k-points): 2.5 min on 4 vCPUs (Intel Xeon).", "r²SCAN single point (10 atoms, 576 k-points): 47 s on 4 vCPUs (AMD EPYC).", "Together these used 22 vCPU-minutes."]}}